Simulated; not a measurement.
{"formula": "C14H15NO3S", "space_group": "P2_1", "property": "band gap under pressure", "method": {"name": "r²SCAN+rVV10, from cells of slightly less and more volume with the shape and atoms relaxed, at 0 K", "program": "dft", "known_error": "In our tests of r²SCAN on nine mostly stiff crystals without moments, the gap's dE/d ln V was on average 1.0 eV from the measured one and its dE/dP 7 meV per GPa, though a soft crystal's error per GPa can be many times that."}, "notes": ["Its molecules, chains or layers are only weakly bound to one another, so the modulus, and any slope per GPa, is rough.", "The remaining notes are on the crystal's structure and ground state.", "In a crystal of molecules, the gap in r²SCAN+rVV10 was typically 35 to 45% narrower than by G₀W₀ in our tests."], "caution": "The crystal's structure or ground state is in some doubt; see the notes after the results.", "structure": {"cell": {"a": 8.404, "b": 5.213, "c": 15.14, "beta": 100.31}, "sites": [["C", "2a", 0.0189, 0, 0.1923], ["C", "2a", 0.0277, 0.0811, 0.9229], ["C", "2a", 0.1274, 0.6417, 0.1201], ["C", "2a", 0.1499, 0.8536, 0.1772], ["C", "2a", 0.1356, 0.4378, 0.8521], ["C", "2a", 0.1606, 0.5873, 0.5014], ["C", "2a", 0.161, 0.2283, 0.9105], ["C", "2a", 0.2148, 0.573, 0.4205], ["C", "2a", 0.2073, 0.7916, 0.5599], ["C", "2a", 0.1883, 0.0028, 0.6964], ["C", "2a", 0.3191, 0.7603, 0.3978], ["C", "2a", 0.3089, 0.9818, 0.5365], ["C", "2a", 0.3271, 0.1553, 0.9573], ["C", "2a", 0.3659, 0.9634, 0.4561], ["H", "2a", 0.0389, 0.1612, 0.2379], ["H", "2a", 0.0809, 0.4417, 0.5202], ["H", "2a", 0.0459, 0.9181, 0.968], ["H", "2a", 0.2302, 0.5285, 0.109], ["H", "2a", 0.1794, 0.4124, 0.3758], ["H", "2a", 0.1235, -0.0257, 0.7517], ["H", "2a", 0.2384, 0.5509, 0.8406], ["H", "2a", 0.1495, 0.1844, 0.6632], ["H", "2a", 0.3184, 1.0096, 0.7224], ["H", "2a", 0.3234, 0.0516, 0.0195], ["H", "2a", 0.385, 0.0309, 0.9141], ["H", "2a", 0.3469, 0.1417, 0.5806], ["H", "2a", 0.4051, 0.3227, 0.9716], ["H", "2a", 0.3899, 0.5457, 0.2974], ["H", "2a", 0.4494, 0.106, 0.4394], ["O", "2a", 0.1472, 0.7907, 0.6375], ["O", "2a", 0.3462, 0.184, 0.2677], ["O", "2a", 0.4576, 0.8578, 0.1746], ["N", "2a", 0.3888, 0.731, 0.3192], ["S", "2a", 0.347, 0.9266, 0.233]], "relaxed_in": "r²SCAN+rVV10", "starting_structure": "a measured one from the Crystallography Open Database"}, "values": {"gap_slope_with_pressure_meV_per_GPa": -134, "gap_slope_with_log_volume_eV": 1.49, "least_direct_gap_slope_with_log_volume_eV": 1.48, "hydrostatic_bulk_modulus_GPa": 11.1}, "ground_state": {"method": "r²SCAN+rVV10", "program": "dft", "energy_above_hull_meV_per_atom": 211, "band_gap_eV": 3.16, "magnetic_order": "none"}, "notes_on_the_results": {"notes": ["With 2% less and more volume (steps of 0.02 in ln V), and the shape and atoms relaxed, the pressure changes by +0.24 and −0.20 GPa, which is a bulk modulus of 11.1 GPa. Each 1% of volume changes a by 0.60%, b by 0.22% and c by 0.22%, and the angles too.", "The r²SCAN+rVV10 gap changes by −30 meV when squeezed and by +29 meV when stretched, so dE/d ln V is 1.49 eV and dE/dP is −133.9 meV per GPa.", "The gap stays direct, so the least direct gap has nearly the same slope.", "The remaining notes are on the crystal's structure and ground state.", "The crystal's relaxation moved far from the starting structure.", "Its volume ends 8% smaller and its cell's a ends 8% shorter than in the measured structure from which it began. The calculation leaves out thermal and zero-point expansion."]}, "run_times": {"this_property": ["r²SCAN+rVV10 relaxation in a fixed cell, 9 runs (68 atoms, 60 k-points): from 51 s (1 step) to 4.8 min (11 steps) on 16 vCPUs, summing to 22 min.", "r²SCAN+rVV10 single point with band energies, 3 runs (68 atoms, 18 k-points, bands at 33 k-points): 13 to 52 s each on 16 vCPUs, summing to 1.7 min.", "Together these used 6.3 vCPU-hours."]}}